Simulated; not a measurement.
{"subject": "4H-SiC with Ga on 2.78% of the C sites (1.3×10²¹ cm⁻³)", "series": ["Dopants on 2.78% of the C sites of 4H-SiC (1.3×10²¹ cm⁻³)", "Ga on C in 4H-SiC"], "host": {"name": "4H-SiC", "space_group": "P6_3mc", "conventional_vectors_ang": {"a": [1.539, -2.665, 0.0], "b": [-3.078, 0.0, 0.0], "c": [0.0, 0.0, -10.077]}, "about": "Its lattice was relaxed beforehand in our DFT code, with r²SCAN.", "conduction_edge_at": "M", "valence_edge_at": "Γ"}, "cell": {"about": "One neutral dopant in a periodic cell with the undoped lattice, so the dopants form an ordered array, all of them substitutional, with no pairs, clusters or compensating defects. It doesn't show whether so much can be dissolved, or how much of it would be active in a real sample. In particular, one neutral dopant can't form a negative DX centre by taking another's electron.", "formula": "Si36C35Ga", "nearest_dopants_apart_ang": 9.2, "vectors_ang": [[9.233, 0.0, 0.0], [-4.617, 7.996, 0.0], [0.0, 0.0, 10.077]]}, "structure": {"method": "r²SCAN in VASP 6.6.1 (our patched build), on a k-mesh of 3×3×3, through Γ, with our own optimiser. PBEsol first relaxed 12 starts with no symmetry in a cell of 72 atoms: the dopant on each of the 2 distinct sites, and on the best one or two, with its neighbours moved out or in, with a bond broken in either of two ways, and shaken. r²SCAN then relaxed the lowest few there, each with the symmetry that it nearly had, and the best once more with no symmetry and a bond stretched. A form with less symmetry is taken only if it's lower by about 0.03 eV. In r²SCAN, a dopant whose valence differs from the replaced atom's began with a moment, and unless one is given lost it, or was lower without it. A hybrid's own relaxation, which wasn't run, might trap a carrier that this leaves free.", "site": "C 2b, beside 4 Si (hexagonal)", "point_group": "3m", "keeps_the_site's_symmetry": true, "dopant's_move_ang": 0.04, "bonds_ang": ["Si 2.148", "Si 2.162", "Si 2.162", "Si 2.162"], "the_replaced_atom's_bonds_ang": ["Si 1.883", "Si 1.883", "Si 1.883", "Si 1.895"], "atoms_near_the_dopant_ang": ["Ga 0.000 0.000 0.000", "Si 0.000 0.000 -2.148", "Si 1.743 1.006 0.789", "Si -1.743 1.006 0.789", "Si 0.000 -2.013 0.789", "C -1.559 2.702 0.039", "C 1.560 -2.702 0.039", "C 3.120 -0.001 0.039", "C 1.559 2.702 0.039", "C -3.120 -0.001 0.039", "C -1.561 -2.702 0.039", "C 1.582 0.914 -2.570", "C -1.582 0.914 -2.570", "C 0.000 -1.827 -2.570", "C 1.578 0.911 2.637", "C -1.578 0.911 2.637", "C 0.000 -1.822 2.637", "Si -1.544 2.657 -1.862", "Si 1.529 -2.666 -1.862", "Si 3.073 0.008 -1.862", "Si 1.544 2.657 -1.862", "Si -3.073 0.008 -1.862", "Si -1.529 -2.666 -1.862", "Si 0.000 3.554 0.666", "Si 3.078 -1.777 0.666", "Si -3.078 -1.777 0.666", "Si 1.548 -0.894 3.194", "Si 0.000 1.787 3.194", "Si -1.548 -0.894 3.194"], "other_forms": [{"energy_over_it_eV": 0.0, "site": "C 2a, beside 4 Si (quasi-cubic)", "point_group": "3m", "keeps_the_site's_symmetry": true, "dopant's_move_ang": 0.06, "bonds_ang": ["Si 2.134", "Si 2.163", "Si 2.163", "Si 2.163"]}], "notes": ["Another site or form lies close, and the other methods might prefer it."]}, "lattice_strain": {"method": "r²SCAN in VASP 6.6.1 (our patched build): the doped cell's stress, less the undoped cell's and corrected for the plane waves' cutoff and the forces left on its atoms, over the host's stiffness. This is the strain that would free the cell, to first order, averaged over the dopant's orientations. It includes the free carriers' own effect. The bands below are at the undoped lattice, and the gap's further change is the undoped host's under this strain, in r²SCAN.", "known_error": "Against measured lattices, for 17 dopants in Si, Ge, diamond, GaAs, GaSb and two oxides, the median error in the strain over the dopants' density was 0.25 Å³, or 9%, with every sign right, which passed our check. In those oxides, Nb's in SrTiO₃ was 1% too large, and Sn's in In₂O₃ 37% too small. It has no layered host.", "mean_linear_strain_percent": 0.759, "by_axis_percent": {"across c": 0.648, "along c": 0.982}, "linear_strain_over_the_dopants'_density_ang3": 5.65, "gap's_further_change_eV": -0.031}, "bands": {"method": "Each method is a self-consistent run in VASP 6.6.1 (our patched build) on the structure above, with a Gaussian smearing of 0.08 eV and no spin–orbit coupling. Our own script unfolds its orbitals by projecting them on the host's Bloch states. A doped cell's band edge is where most of the weight of the host's edge state has gone, so the dopant's own states may lie in the gap beyond it. Where the dopant splits degenerate states, an edge or valley is the mean of those that fold onto one k-point of the cell. Changes are from the same cell with no dopant, and an edge's own shift is against the mean potential at the cores of the host's atoms beyond the dopant's neighbours. A share on an atom is that of the weight within all the atoms' spheres. Carriers count as free where over half of their orbital (or 35%, if that gives a whole number of them) lies on the host's few states nearest the edge, or nearly all on its nearest dozen, and the edge itself holds some. Two filled orbitals that share one such state evenly count as one. The plane waves reach 430 eV, with the PAW files C_GW, Ga_d_GW and Si_GW. Levels are from the doped cell's valence edge, and their ranges are over the k-points that were run. The dopant's own are the states with over a quarter of their weight on it, within the energies that were looked at. For these levels, an edge that isn't well defined is taken as the undoped cell's, aligned by the potential at the cores, or, in a cell with no free carriers or partly filled band, as its lowest empty level, if that is higher.", "known_error": "Which of a dopant's carriers are bound, and its own levels, weren't checked against measurements, and one dopant in a cell can't be a mixture of charge states. Mo on 6.25% of In₂O₃'s In sites has no free electrons here in HSE06, though measured Mo-doped films have 2 to 5×10²⁰ cm⁻³. In our tests on F in ZnO and Al in Si, a cutoff of 620 eV with finer grids moved the meta-GGAs' change of gap, Fermi level and mass by at most 1%. For Al in 54 atoms of Si, a finer k-mesh moved HSE06's by 3%, 1% and under 1%. The array's shape matters. For 147 dopants in two shapes of cell, scaled to one concentration, r²SCAN's change of gap differed by a median of 0.012 eV (28% of it), and for one in ten by over 0.04 eV, or more than its own size.", "HSE06, a screened hybrid": {"k_mesh": "2×2×2, shifted off Γ", "spin": "It was started with a moment, and the array's moments are all parallel. An edge's level is the two spins' mean.", "outcome": "It gives no free carriers to the host's bands. The Fermi level lies in a partly filled band of the dopant's own making.", "moment_bohr_magnetons": {"cell": 1.0, "in_the_dopant's_sphere": 0.24, "in_its_neighbours'": 0.19}, "undoped_gap_eV": 3.137, "conduction_edge": {"shift_eV": 0.003, "weight_kept_percent": 95, "on_the_dopant_percent": 3.9, "minority_spin_over_majority_eV": 0.012}, "valence_edge": {"note": "It isn't well defined, since the dopant spreads its weight over levels that lie well apart.", "split_in_the_majority_spin_between": [{"shift_eV": -0.199, "weight_percent": 75}, {"shift_eV": 1.29, "weight_percent": 19}]}, "valence_band_at_the_level_that_one_hole_for_each_dopant_would_reach": {"slope_over_the_undoped_band's": 0.92, "at_each_pair_of_k_points": [0.92, 0.92], "with_only_the_seven_nearest_put_down_to_the_array": 0.91, "with_the_array's_own_slowing": 0.67, "weight_kept_percent": 74, "on_the_dopant_percent": 0.6, "mostly_in_its_shell": "p", "on_the_replaced_atom_when_undoped_percent": 2.1}, "impurity_bands_in_the_gap": [{"spin": "majority", "range_at_its_few_k_points_eV": [0.08, 0.56], "on_the_dopant_percent": 32, "on_its_neighbours_percent": 27, "can_hold_electrons": 1}, {"spin": "minority", "range_at_its_few_k_points_eV": [0.64, 0.75], "on_the_dopant_percent": 31, "on_its_neighbours_percent": 27, "can_hold_electrons": 1}, {"spin": "majority", "range_at_its_few_k_points_eV": [0.64, 1.29], "on_the_dopant_percent": 30, "on_its_neighbours_percent": 24, "can_hold_electrons": 1}, {"spin": "majority", "range_at_its_few_k_points_eV": [1.03, 1.29], "on_the_dopant_percent": 30, "on_its_neighbours_percent": 24, "can_hold_electrons": 1}, {"spin": "minority", "range_at_its_few_k_points_eV": [0.8, 2.06], "on_the_dopant_percent": 32, "on_its_neighbours_percent": 27, "can_hold_electrons": 1}, {"spin": "minority", "range_at_its_few_k_points_eV": [1.75, 2.06], "on_the_dopant_percent": 31, "on_its_neighbours_percent": 26, "can_hold_electrons": 1}], "dopant's_own_levels": [{"shell": "p", "spin": "majority", "range_at_its_few_k_points_eV": [0.52, 0.64], "on_the_dopant_percent": 30}, {"shell": "p", "spin": "minority", "range_at_its_few_k_points_eV": [0.64, 0.81], "on_the_dopant_percent": 32}], "energies_looked_at_eV": [-1.3, 6.6], "notes": ["Its k-mesh is too coarse to give a wide band's mean level or filling, and may part one such band into several entries."]}, "r²SCAN, a meta-GGA": {"k_mesh": "6×6×6, shifted off Γ", "spin": "It was started with a moment, and the array's moments are all parallel. An edge's level is the two spins' mean.", "outcome": "It gives no free carriers to the host's bands. The Fermi level lies in a partly filled band of the dopant's own making.", "moment_bohr_magnetons": {"cell": 0.86, "in_the_dopant's_sphere": 0.2, "in_its_neighbours'": 0.15}, "undoped_gap_eV": 2.605, "conduction_edge": {"shift_eV": 0.006, "weight_kept_percent": 94, "on_the_dopant_percent": 4.1, "minority_spin_over_majority_eV": 0.012}, "valence_edge": {"note": "It isn't well defined, since the dopant spreads its weight over levels that lie well apart.", "split_in_the_majority_spin_between": [{"shift_eV": -0.191, "weight_percent": 75}, {"shift_eV": 1.28, "weight_percent": 19}]}, "valence_band_at_the_level_that_one_hole_for_each_dopant_would_reach": {"slope_over_the_undoped_band's": 0.92, "at_each_pair_of_k_points": [0.92, 0.92], "with_only_the_seven_nearest_put_down_to_the_array": 0.91, "with_the_array's_own_slowing": 0.67, "weight_kept_percent": 73, "on_the_dopant_percent": 0.7, "mostly_in_its_shell": "p", "on_the_replaced_atom_when_undoped_percent": 2.1}, "impurity_bands_in_the_gap": [{"spin": "majority", "mean_eV": 0.39, "range_eV": [0.11, 0.55], "filled_percent": 100, "on_the_dopant_percent": 31, "on_its_neighbours_percent": 26, "can_hold_electrons": 1}, {"spin": "minority", "mean_eV": 0.61, "range_eV": [0.46, 0.69], "filled_percent": 100, "on_the_dopant_percent": 31, "on_its_neighbours_percent": 27, "can_hold_electrons": 1}, {"spin": "majority", "mean_eV": 0.72, "range_eV": [0.59, 1.28], "filled_percent": 98, "on_the_dopant_percent": 30, "on_its_neighbours_percent": 24, "can_hold_electrons": 1}, {"spin": "minority", "mean_eV": 0.93, "range_eV": [0.68, 1.64], "filled_percent": 81, "on_the_dopant_percent": 31, "on_its_neighbours_percent": 26, "can_hold_electrons": 1}, {"spin": "majority", "mean_eV": 1.01, "range_eV": [0.67, 1.28], "filled_percent": 95, "on_the_dopant_percent": 30, "on_its_neighbours_percent": 24, "can_hold_electrons": 1}, {"spin": "minority", "mean_eV": 1.36, "range_eV": [1.0, 1.64], "filled_percent": 26, "on_the_dopant_percent": 31, "on_its_neighbours_percent": 25, "can_hold_electrons": 1}], "dopant's_own_levels": [{"shell": "p", "lies": "in the gap", "spin": "majority", "mean_eV": 0.71, "range_eV": [0.12, 1.28], "filled_percent": 98, "on_the_dopant_percent": 30}, {"shell": "p", "lies": "in the gap", "spin": "minority", "mean_eV": 0.97, "range_eV": [0.47, 1.64], "filled_percent": 69, "on_the_dopant_percent": 31}], "energies_looked_at_eV": [-1.4, 6.1]}, "TASK, a meta-GGA made for band gaps": {"k_mesh": "6×6×6, shifted off Γ", "spin": "It was started with a moment, and the array's moments are all parallel. An edge's level is the two spins' mean.", "outcome": "It gives no free carriers to the host's bands. The Fermi level lies in a partly filled band of the dopant's own making.", "moment_bohr_magnetons": {"cell": 0.93, "in_the_dopant's_sphere": 0.23, "in_its_neighbours'": 0.17}, "undoped_gap_eV": 2.955, "conduction_edge": {"shift_eV": -0.004, "weight_kept_percent": 94, "on_the_dopant_percent": 4.1, "minority_spin_over_majority_eV": 0.017}, "valence_edge": {"note": "It isn't well defined, since the dopant spreads its weight over levels that lie well apart.", "split_in_the_majority_spin_between": [{"shift_eV": -0.197, "weight_percent": 75}, {"shift_eV": 1.369, "weight_percent": 19}]}, "valence_band_at_the_level_that_one_hole_for_each_dopant_would_reach": {"slope_over_the_undoped_band's": 0.92, "at_each_pair_of_k_points": [0.92, 0.92], "with_only_the_seven_nearest_put_down_to_the_array": 0.91, "with_the_array's_own_slowing": 0.67, "weight_kept_percent": 73, "on_the_dopant_percent": 0.7, "mostly_in_its_shell": "p", "on_the_replaced_atom_when_undoped_percent": 2.1}, "impurity_bands_in_the_gap": [{"spin": "majority", "mean_eV": 0.44, "range_eV": [0.15, 0.59], "filled_percent": 100, "on_the_dopant_percent": 32, "on_its_neighbours_percent": 26, "can_hold_electrons": 1}, {"spin": "minority", "mean_eV": 0.7, "range_eV": [0.56, 0.79], "filled_percent": 100, "on_the_dopant_percent": 32, "on_its_neighbours_percent": 27, "can_hold_electrons": 1}, {"spin": "majority", "mean_eV": 0.77, "range_eV": [0.62, 1.37], "filled_percent": 99, "on_the_dopant_percent": 30, "on_its_neighbours_percent": 24, "can_hold_electrons": 1}, {"spin": "minority", "mean_eV": 1.04, "range_eV": [0.76, 1.79], "filled_percent": 81, "on_the_dopant_percent": 32, "on_its_neighbours_percent": 26, "can_hold_electrons": 1}, {"spin": "majority", "mean_eV": 1.09, "range_eV": [0.73, 1.37], "filled_percent": 97, "on_the_dopant_percent": 31, "on_its_neighbours_percent": 24, "can_hold_electrons": 1}, {"spin": "minority", "mean_eV": 1.49, "range_eV": [1.12, 1.79], "filled_percent": 23, "on_the_dopant_percent": 31, "on_its_neighbours_percent": 25, "can_hold_electrons": 1}], "dopant's_own_levels": [{"shell": "p", "lies": "in the gap", "spin": "majority", "mean_eV": 0.76, "range_eV": [0.16, 1.37], "filled_percent": 99, "on_the_dopant_percent": 31}, {"shell": "p", "lies": "in the gap", "spin": "minority", "mean_eV": 1.08, "range_eV": [0.57, 1.79], "filled_percent": 68, "on_the_dopant_percent": 32}], "energies_looked_at_eV": [-1.4, 6.5]}, "LAK, a meta-GGA made for gaps and bonding": {"k_mesh": "6×6×6, shifted off Γ", "spin": "It was started with a moment, and the array's moments are all parallel. An edge's level is the two spins' mean.", "outcome": "It gives no free carriers to the host's bands. The Fermi level lies in a partly filled band of the dopant's own making.", "moment_bohr_magnetons": {"cell": 1.0, "in_the_dopant's_sphere": 0.27, "in_its_neighbours'": 0.17}, "undoped_gap_eV": 3.008, "conduction_edge": {"shift_eV": -0.022, "weight_kept_percent": 94, "on_the_dopant_percent": 4.0, "minority_spin_over_majority_eV": 0.014}, "valence_edge": {"note": "It isn't well defined, since the dopant spreads its weight over levels that lie well apart.", "split_in_the_majority_spin_between": [{"shift_eV": -0.193, "weight_percent": 75}, {"shift_eV": 1.286, "weight_percent": 19}]}, "valence_band_at_the_level_that_one_hole_for_each_dopant_would_reach": {"slope_over_the_undoped_band's": 0.92, "at_each_pair_of_k_points": [0.92, 0.92], "with_only_the_seven_nearest_put_down_to_the_array": 0.91, "with_the_array's_own_slowing": 0.67, "weight_kept_percent": 74, "on_the_dopant_percent": 0.6, "mostly_in_its_shell": "p", "on_the_replaced_atom_when_undoped_percent": 2.1}, "impurity_bands_in_the_gap": [{"spin": "majority", "mean_eV": 0.43, "range_eV": [0.13, 0.61], "filled_percent": 100, "on_the_dopant_percent": 32, "on_its_neighbours_percent": 27, "can_hold_electrons": 1}, {"spin": "minority", "mean_eV": 0.72, "range_eV": [0.63, 0.81], "filled_percent": 100, "on_the_dopant_percent": 31, "on_its_neighbours_percent": 27, "can_hold_electrons": 1}, {"spin": "majority", "mean_eV": 0.77, "range_eV": [0.65, 1.29], "filled_percent": 100, "on_the_dopant_percent": 30, "on_its_neighbours_percent": 25, "can_hold_electrons": 1}, {"spin": "majority", "mean_eV": 1.02, "range_eV": [0.7, 1.29], "filled_percent": 100, "on_the_dopant_percent": 30, "on_its_neighbours_percent": 24, "can_hold_electrons": 1}, {"spin": "minority", "mean_eV": 1.06, "range_eV": [0.76, 1.79], "filled_percent": 81, "on_the_dopant_percent": 31, "on_its_neighbours_percent": 28, "can_hold_electrons": 1}, {"spin": "minority", "mean_eV": 1.51, "range_eV": [1.17, 1.79], "filled_percent": 20, "on_the_dopant_percent": 31, "on_its_neighbours_percent": 27, "can_hold_electrons": 1}], "dopant's_own_levels": [{"shell": "p", "lies": "in the gap", "spin": "majority", "mean_eV": 0.74, "range_eV": [0.14, 1.28], "filled_percent": 100, "on_the_dopant_percent": 31}, {"shell": "p", "lies": "in the gap", "spin": "minority", "mean_eV": 1.1, "range_eV": [0.64, 1.79], "filled_percent": 67, "on_the_dopant_percent": 31}], "energies_looked_at_eV": [-1.3, 6.5]}, "agreement": "The methods agree on the number of free carriers."}, "run_times": ["PBEsol relaxation of a doped cell in VASP, 12 runs (72 atoms): 171 to 439 s each on 8 vCPUs (AMD EPYC, Intel Xeon).", "r²SCAN relaxation of a doped cell in VASP, 3 runs (72 atoms): 657 to 1,972 s each on 32 vCPUs (AMD EPYC).", "r²SCAN stress of the doped cell in VASP (72 atoms): 1,865 s on 32 vCPUs (Intel Xeon).", "r²SCAN stress of the undoped cell in VASP (72 atoms): 927 s on 32 vCPUs (AMD EPYC).", "r²SCAN bands of the doped cell in VASP (72 atoms): 1,311 s on 32 vCPUs (AMD EPYC).", "r²SCAN bands of the undoped cell in VASP (72 atoms): 351 s on 32 vCPUs (Intel Xeon).", "TASK bands of the doped cell in VASP (72 atoms): 1,929 s on 32 vCPUs (AMD EPYC).", "TASK bands of the undoped cell in VASP (72 atoms): 404 s on 32 vCPUs (AMD EPYC).", "LAK bands of the doped cell in VASP (72 atoms): 1,392 s on 32 vCPUs (AMD EPYC).", "LAK bands of the undoped cell in VASP (72 atoms): 518 s on 32 vCPUs (AMD EPYC).", "HSE06 bands of the doped cell in VASP (72 atoms): 5,940 s on 32 vCPUs (Intel Xeon).", "HSE06 bands of the undoped cell in VASP (72 atoms): 1,266 s on 32 vCPUs (AMD EPYC)."]}